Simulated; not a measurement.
{"formula": "Mg8AuZn2", "space_group": "C2/m", "property": "optical response and colour of a metal", "method": {"name": "r²SCAN", "program": "dft", "known_error": "In our tests on 21 metals, its reflectance near 633 nm missed the measured one by 4 percentage points in the median, but by 19 to 28 in copper, TiN and AuAl₂, and in an earlier test by 38 in VN."}, "notes": ["The spectrum is that of independent particles, without local fields or spin–orbit coupling. The free electrons' damping isn't calculated, but taken as 0.1 eV. The transitions between bands are smeared by 0.1 eV, and their lifetimes, which would smooth peaks and dips, are left out.", "A reflectance is a flat surface's at normal incidence, and the colour is that of its mirror reflection in daylight. They and ε are means over polarisations. The film is free-standing and has that mean ε, and the sunlight is AM1.5G. The sphere is far smaller than the wavelength, and a value for a range is a mean over photon energy.", "The lowest plasmon is taken as the first energy at which ε₁ rises through zero with an ε₂ under 2, or under 5 if that zero is sharp. The strongest peak of energy loss can lie far higher. Over 8 eV ε₁ often grazes zero, so the plasmon can be many eV wide, and another zero could have counted. Its energy hasn't been tested against measurement."], "values": {"unscreened_plasma_energy_of_free_electrons_eV": 6.23, "least_unscreened_plasma_energy_over_polarisations_eV": 6.0, "polarisation_of_plasmon_and_onset": "none, as they are those of the mean ε", "lowest_plasmon_eV": 11.02, "interband_onset_eV": null, "reflectance_percent": {"450 nm": 82, "550 nm": 82, "633 nm": 81, "650 nm": 81}, "permittivity_at_633_nm": {"ε1": -28, "ε2": 21}, "interband_ε2": {"0.5 eV": 97, "0.75 eV": 49, "1 eV": 40, "1.25 eV": 53, "1.5 eV": 50, "2 eV": 20, "3 eV": 5.8, "5 eV": 1.3}, "plasmonic_quality_−ε1/ε2_at_633_nm": 1.3, "colour_CIELAB": {"L*": 92, "a*": 0, "b*": 0, "C*": 1}, "sunlight_absorbed_by_an_opaque_piece_percent": 20, "daylight_through_a_10_nm_film_percent": 17, "width_of_hyperbolic_range_eV": 0.0, "absorption_of_a_small_sphere_in_water_um2_per_um3": {"400 to 700 nm": 7.9, "700 to 1350 nm": 2.4}, "mean_interband_ε2_from_800_to_2500_nm": 52}, "structure": {"cell": {"a": 15.45, "b": 4.598, "c": 6.654, "beta": 113.22}, "sites": [["Mg", "4i", 0.1029, 0, 0.4422], ["Mg", "4i", 0.166, 0, 0.9334], ["Mg", "4i", 0.3123, 0, 0.7352], ["Mg", "4i", 0.4784, 0, 0.2252], ["Au", "2a", 0, 0, 0], ["Zn", "4i", 0.319, 0, 0.325]], "relaxed_in": "r²SCAN", "starting_structure": "a calculated one from the Alexandria database"}, "ground_state": {"method": "r²SCAN", "program": "dft", "energy_above_hull_meV_per_atom": 38, "magnetic_order": "none"}, "notes_on_the_results": {"notes": ["The free electrons' plasma energy is 6.23 eV (6.5 along b, 6.2 at 27° from a and 6.0 at 51° from c). With the transitions between bands, the lowest plasmon lies at 11.02 eV, where the mean ε₁ rises through zero and ε₂, with the free electrons' part, is 0.46.", "Up to 8 eV, the mean ε₂ of the transitions between bands has a local peak of 55 at 1.4 eV. It is already over 1 at 0.3 eV, the lowest energy that is looked at, so no onset is given. A clear window, in which it stays under 1 just above the plasmon, is looked for only where the plasmon lies under 5 eV.", "At 633 nm, depending on the polarisation, the reflectance runs from 80 to 83%, a contrast of 3 points.", "The absorption of a small sphere of it in water has no strong, clear peak between 0.5 and 5 eV, but rises to 332 μm² per μm³ by 5 eV. The sphere's plasmon needs ε₁ near −3.5 and a small ε₂."]}, "run_times": {"this_property": ["r²SCAN single point with independent-particle optics (11 atoms, 336 k-points, 127 bands, k·p interpolation between the k-points): 45 s on 16 vCPUs (AMD EPYC)."]}}